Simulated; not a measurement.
{"formula": "Ni7GaSi2", "space_group": "I4/mmm", "property": "optical response and colour of a metal", "method": {"name": "r²SCAN", "program": "dft", "known_error": "In our tests on 21 metals, its reflectance near 633 nm missed the measured one by 4 percentage points in the median, but by 19 to 28 in copper, TiN and AuAl₂, and in an earlier test by 38 in VN."}, "notes": ["The spectrum is that of independent particles, without local fields or spin–orbit coupling. The free electrons' damping isn't calculated, but taken as 0.1 eV. The transitions between bands are smeared by 0.1 eV, and their lifetimes, which would smooth peaks and dips, are left out.", "A reflectance is a flat surface's at normal incidence, and the colour is that of its mirror reflection in daylight. They and ε are means over polarisations. The film is free-standing and has that mean ε, and the sunlight is AM1.5G. The sphere is far smaller than the wavelength, and a value for a range is a mean over photon energy.", "The lowest plasmon is taken as the first energy at which ε₁ rises through zero with an ε₂ under 2, or under 5 if that zero is sharp. The strongest peak of energy loss can lie far higher. Over 8 eV ε₁ often grazes zero, so the plasmon can be many eV wide, and another zero could have counted. Its energy hasn't been tested against measurement."], "values": {"unscreened_plasma_energy_of_free_electrons_eV": 3.6, "least_unscreened_plasma_energy_over_polarisations_eV": 3.41, "polarisation_of_plasmon_and_onset": "along c", "lowest_plasmon_eV": 18.18, "interband_onset_eV": null, "reflectance_percent": {"450 nm": 50, "550 nm": 60, "633 nm": 64, "650 nm": 65}, "permittivity_at_633_nm": {"ε1": -9.7, "ε2": 17}, "interband_ε2": {"0.5 eV": 136, "0.75 eV": 55, "1 eV": 57, "1.25 eV": 39, "1.5 eV": 31, "2 eV": 17, "3 eV": 9.9, "5 eV": 6.8}, "plasmonic_quality_−ε1/ε2_at_633_nm": 0.56, "colour_CIELAB": {"L*": 82, "a*": 0, "b*": 9, "C*": 9}, "sunlight_absorbed_by_an_opaque_piece_percent": 36, "daylight_through_a_10_nm_film_percent": 29, "width_of_hyperbolic_range_eV": 0.0, "absorption_of_a_small_sphere_in_water_um2_per_um3": {"400 to 700 nm": 21, "700 to 1350 nm": 3.9}, "mean_interband_ε2_from_800_to_2500_nm": 55}, "structure": {"cell": {"a": 3.664, "c": 17.409}, "sites": [["Ni", "2a", 0, 0, 0], ["Ni", "4d", 0, 0.5, 0.25], ["Ni", "8g", 0, 0.5, 0.0973], ["Ga", "2b", 0, 0, 0.5], ["Si", "4e", 0, 0, 0.1717]], "relaxed_in": "r²SCAN", "starting_structure": "a calculated one from the Alexandria database"}, "ground_state": {"method": "r²SCAN", "program": "dft", "energy_above_hull_meV_per_atom": 86, "magnetic_order": "none"}, "notes_on_the_results": {"notes": ["The free electrons' plasma energy is 3.60 eV (3.4 across c and 3.9 along c). The plasmon is given for light polarised along c, where the crystal conducts best. That polarisation's ε₁ first rises through zero at 0.35 eV, but with an ε₂ of 144 that is too damped to count as a plasmon. The lowest zero that is sharp, or has little loss, is the plasmon at 18.18 eV.", "Up to 8 eV, the mean ε₂ of the transitions between bands has a local peak of 142 at 0.5 eV. For light polarised along c, the ε₂ of the transitions between bands is already over 1 at 0.3 eV, the lowest energy that is looked at, so no onset is given. A clear window, in which it stays under 1 just above the plasmon, is looked for only where the plasmon lies under 5 eV.", "At 633 nm, depending on the polarisation, it reflects 62% across c and 68% along c, a contrast of 6 points.", "The absorption of a small sphere of it in water has no strong, clear peak between 0.5 and 5 eV, but rises to 69 μm² per μm³ by 5 eV. The sphere's plasmon needs ε₁ near −3.5 and a small ε₂.", "From 4.20 eV to 4.66 eV, ε₁ is negative for one polarisation and positive for another, and that is the widest of several such stretches. But to count as hyperbolic it has to be larger in size than ε₂ in both, and no such range is 0.05 eV wide. Within that stretch it comes nearest at 4.39 eV, where ε is −1.5 + 8.5i across c and 1.3 + 7.3i along c."]}, "run_times": {"this_property": ["r²SCAN single point with independent-particle optics (10 atoms, 576 k-points, 150 bands, k·p interpolation between the k-points): 3.9 min on 4 vCPUs (Intel Xeon)."]}}